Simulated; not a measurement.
{"formula": "Cd4Al6MoO16", "space_group": "I-43m", "property": "quasiparticle band gap", "method": {"name": "G₀W₀ from r²SCAN, without phonons or spin–orbit coupling, but for the values that name the coupling", "program": "dft", "known_error": "In our tests on 47 oxides of early transition metals, G₀W₀ from r²SCAN was nearly always too wide: by 0.3 eV on average against ten band gaps, and by 1.2 against 37 edges of absorption. With Ti, V or Cr that is probably partly because our basis is incomplete."}, "notes": ["For the gap with spin–orbit coupling, each band edge is moved as the coupling moves it in r²SCAN.", "Excitons absorb light below this gap: by some tens of meV in a covalent semiconductor, by up to several tenths of an eV in an oxide, and by 1 to 4 eV where molecular ions or separate groups, such as NO₂⁻ or VO₄³⁻, hold them.", "The DFT code gives the quasiparticle levels, and our own scripts extrapolate them in plane waves and k-points and interpolate them onto a denser mesh of k-points.", "Coordinates of k are in the reciprocal axes of the conventional cell."], "caution": "Some of these results are doubtful; see the notes after them.", "structure": {"cell": {"a": 9.209}, "sites": [["Cd", "8c", 0.2504, 0.2504, 0.2504], ["Al", "12d", 0.25, 0.5, 0], ["Mo", "2a", 0, 0, 0], ["O", "8c", 0.1105, 0.1105, 0.1105], ["O", "24g", 0.1444, 0.1444, 0.5658]], "relaxed_in": "r²SCAN", "starting_structure": "a calculated one from the Materials Cloud three-dimensional crystals database, as copied in the data set Massive Atomic Diversity"}, "values": {"band_gap_eV": 5.58, "gap_type": "indirect", "valence_top_at": "near k = (0.83, 0.17, 0)", "conduction_bottom_at": "Γ", "least_direct_gap_eV": 5.74, "least_direct_gap_at": "Γ", "numerical_error_eV": 0.09, "quasiparticle_weight_at_valence_top": 0.76, "quasiparticle_weight_at_conduction_bottom": 0.85, "gap_between_the_same_states_in_r²SCAN_eV": 3.71, "gap_between_the_same_states_with_bare_exchange_eV": 12.7, "band_gap_with_spin_orbit_eV": 5.58, "least_direct_gap_with_spin_orbit_eV": 5.73}, "ground_state": {"method": "r²SCAN", "program": "dft", "energy_above_hull_meV_per_atom": 39, "band_gap_eV": 3.65, "magnetic_order": "none"}, "notes_on_the_results": {"notes": ["In r²SCAN the valence-band top is at N, where G₀W₀'s band is too near its own top to tell which is higher.", "On 16 k-points, with the screening and the empty bands cut off at 100 eV, G₀W₀'s gap is an unconverged 5.11 eV. Extrapolating the mesh, from 8 and 16 points, changes that by −0.01 eV. Extrapolating the basis, by runs with harder PAW files and cutoffs of up to 260 eV on a coarser mesh, and by a remainder that is fitted to higher cutoffs in small cells, changes it by +0.49 eV. An edge lies between the mesh's points, where the correction is interpolated. The numerical error is about ±0.09 eV, mostly from the basis.", "Spin–orbit coupling changes r²SCAN's gap by under 0.02 eV."]}, "run_times": {"this_property": ["G₀W₀@r²SCAN quasiparticle energies with their ground state, 4 runs (27 atoms): from 14 s (1 k-point, 991 bands, 100 eV screening cutoff) to 71 s (1 k-point, 2,007 bands, 165 eV screening cutoff) on 4 vCPUs (Intel Xeon), summing to 2.7 min.", "G₀W₀@r²SCAN quasiparticle energies with their ground state, 2 runs (27 atoms): 38 s (1 k-point, 3,845 bands, 260 eV screening cutoff) and 40 s (16 k-points, 991 bands, 100 eV screening cutoff) on 16 vCPUs (AMD EPYC).", "r²SCAN single point with band energies (27 atoms, 3×3×3 k-mesh, bands at 1 k-point): 10 s on 4 vCPUs (AMD EPYC).", "r²SCAN+SOC single point with band energies (27 atoms, 3×3×3 k-mesh, with a search for the band edges over many further k-points): 18 s on 16 vCPUs (Intel Xeon).", "Together these used 37 vCPU-minutes."]}}